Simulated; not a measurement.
{"formula": "ScI3", "space_group": "R-3", "property": "point defect", "of": {"defect": "Zn on Sc's site"}, "method": {"name": "HSE06 supercell at one k-point, with the atoms held where r²SCAN+rVV10 left them after a search in PBEsol, and corrected for its size", "program": "VASP 6.6.1, with our DFT code for the band gap and the permittivities, and pydefect 0.10.1 for the correction", "known_error": "Only two deep acceptors' levels were checked, which were 0.06 and 0.13 eV deeper than measured; it binds localised holes less deeply than our study in r²SCAN, by up to 2 eV in the widest gaps."}, "notes": ["Charges from +1 to −1 were calculated, in a supercell of 48 atoms whose images lie 12.9 Å apart. There, at one mean-value k-point, away from Γ, VASP relaxed ten defect structures with PBEsol, and then, with r²SCAN+rVV10, the best at each charge that the defect held. A relaxation stops, often at its first step in the second functional, once it is predicted to gain under 4 meV more in the first or 8 meV in the second, and that gain is counted. One that runs out of steps may have up to 50 meV left. The size correction (after Kumagai and Oba) uses a static permittivity of 5.0 to 10.1 by axis.", "Only the nearest neighbours are listed, so longer bonds may be left out.", "The remaining notes are on the crystal's structure and ground state.", "The gap of a halide in r²SCAN+rVV10 is typically 25 to 35% too narrow, by our tests.", "With spin–orbit coupling a gap in r²SCAN+rVV10 is usually too narrow, so it needn't be nearer the real one than the gap without."], "caution": "Some of these results are doubtful; see the notes after them.", "structure": {"cell": {"a": 7.173, "c": 20.402}, "sites": [["Sc", "6c", 0, 0, 0.1664], ["I", "18f", 0.0007, 0.3459, 0.4182]], "relaxed_in": "r²SCAN+rVV10", "starting_structure": "a calculated one from the Materials Cloud three-dimensional crystals database, as copied in the data set Massive Atomic Diversity"}, "values": {"host_band_gap_eV": 3.04, "stable_charges": [0, -1], "further_charges_may_be_stable": true, "transition_levels": [{"charges": "0/-1", "above_valence_band_eV": null, "below_conduction_band_eV": null}]}, "ground_state": {"method": "r²SCAN+rVV10", "program": "our DFT code", "energy_above_hull_meV_per_atom": 0, "magnetic_order": "none"}, "notes_on_the_results": {"notes": ["VASP then ran HSE06 on two of the defect's structures and on the perfect cell, with the atoms held. Those are the states that were stable in r²SCAN or might become so, and the hybrid hasn't tested any other charge. The valence-band top is the perfect cell's highest level, moved by r²SCAN's step from its k-point to the true top, and the gap of 3.0 eV is HSE06's by our DFT code. These values leave out spin–orbit coupling, which narrows the ground state's gap by 0.35 eV.", "As the Fermi level rises through the gap, the defect's charge goes from 0 to −1. (0/−1) isn't settled: at a charge of 0, the study in r²SCAN, with self-interaction taken out, traps its hole, and the hybrid binds it less than that study does, and by under 0.6 eV if at all, on a structure from that study. It isn't known whether the defect can turn positive.", "Counting from the valence-band top, the study from r²SCAN+rVV10's energies, in the same gap, has (0/−1) at 0.78 eV. That study's energy at a charge of 0 isn't plain r²SCAN's, whose self-interaction tends to spread a carrier. The trapped hole's energy is taken from its orbital, as calculated in the same structure without that carrier.", "At a charge of −1, it has 6 I at 2.83 to 2.90 Å, where Sc had 6 I at 2.88 Å.", "With self-interaction taken out, the study in r²SCAN traps a hole 0.78 eV from the valence-band top, at a charge of 0. Methods can differ by half an eV or more on such a carrier, even on one structure.", "These further numbers aren't settled. A state at a charge of 0 isn't counted, since a carrier is bound less than in r²SCAN with its self-interaction taken out. If it is counted, then by HSE06's own states, at 0 and −1, (0/−1) lies 0.48 eV above the valence-band top.", "No starting structure put a second hole into the first one's distortion, so a state with two may lie lower than any here, which would deepen its level or add one.", "HSE06 often makes so wide a gap too narrow, by a few tenths of an eV or, in the widest, by over 2 eV, so levels may lie further from one edge or both than is given, and one just inside the true gap may be missed."]}, "run_times": {"this_property": ["Our DFT code, r²SCAN single point, 2 runs (8 atoms): 8 s (50 k-points) and 11 s (162 k-points) on 4 vCPUs (AMD EPYC).", "Our DFT code, r²SCAN single point with band energies, 3 runs (8 atoms, 50 k-points): from 12 s (bands at 19 k-points) to 16 s (bands at 41 k-points) on 4 vCPUs (AMD EPYC), summing to 41 s.", "Our DFT code, HSE06 single point with band energies (8 atoms, 50 k-points, bands at 3 k-points): 2.4 min on 16 vCPUs (Intel Xeon).", "Our DFT code, r²SCAN single point with band energies (8 atoms, 4×4×4 k-mesh, bands at 4 k-points): 8 s on 4 vCPUs (Intel Xeon).", "Our DFT code, r²SCAN DFPT Γ-point phonons, permittivity and Born charges with their ground state (8 atoms, 4×4×4 k-mesh, further k-points of its own for the field's response): 45 s on 16 vCPUs (Intel Xeon).", "pydefect, finite-size charge corrections, 15 runs: 1 to 4 s each on 4 vCPUs, summing to 39 s.", "Its runs, timed or not, include those on the perfect crystal, and the semilocal search for the defect's structures."]}}